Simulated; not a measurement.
{"formula": "Cs7Ni4F15", "space_group": "P2_1/c", "property": "infrared spectrum", "method": {"name": "r²SCAN+U (U = 2.4 eV on Ni), from the harmonic vibrations at Γ and the Born charges, with those charges from Berry phases, and with the electronic permittivity in HSE06", "program": "dft", "known_error": "In our tests of r²SCAN on 200 measured infrared and Raman lines of 41 crystals, half of the frequencies were within 1.6% and nine in ten within 7%, soft ones worst, but no intensity was compared with a measurement; none of those tests was on a magnet."}, "notes": ["In our tests HSE06's electronic permittivity was 5% below the measured one in MnO, and 7 to 25% below PBEsol+U's in four oxides.", "By symmetry, the optical modes are 36Ag + 36Bg, seen in Raman spectra alone; and 41Au + 40Bu, seen in infrared spectra alone.", "Only a few kinds of bond are examined in naming a mode's motion, so it may also stretch others.", "The lines are at their harmonic, transverse frequencies. Stability away from Γ wasn't calculated. Intensities are areas, averaged over directions and for a mole of the formula as it's written. A relative one has the largest as 100, and is null where symmetry forbids the line. Brackets give the direction of the field that is absorbed. Only the main shares of the kinetic energy are given.", "The remaining notes are on the crystal's structure and ground state.", "In our tests on five chlorides and bromides, the gap in r²SCAN with a U was up to 1.5 eV too narrow. We have tested no fluoride, whose gap may be several eV too narrow.", "r²SCAN+U can choose the wrong magnetic order, or give one to a crystal that really has none."], "caution": "Some of these results are doubtful; see the notes after them.", "structure": {"cell": {"a": 7.873, "b": 10.876, "c": 11.466, "beta": 92.79}, "sites": [["Cs", "2a", 0, 0, 0], ["Cs", "4e", 0.1625, 0.1542, 0.3036], ["Cs", "4e", 0.3305, 0.0045, 0.6678], ["Cs", "4e", 0.4973, 0.1805, 0.0275], ["Ni", "4e", 0.0768, 0.6623, 0.9296], ["Ni", "4e", 0.2575, 0.6729, 0.7299], ["F", "2c", 0, 0, 0.5], ["F", "4e", 0.0216, 0.6021, 0.7614], ["F", "4e", 0.1478, 0.2357, 0.5554], ["F", "4e", 0.1676, 0.7353, 0.0834], ["F", "4e", 0.1698, 0.691, 0.337], ["F", "4e", 0.3099, 0.5928, 0.8941], ["F", "4e", 0.3308, 0.5272, 0.6439], ["F", "4e", 0.4843, 0.7485, 0.7229]], "relaxed_in": "r²SCAN+U (U = 2.4 eV on Ni)", "starting_structure": "a calculated one from the Materials Project"}, "values": {"infrared_active_lines": 81, "strongest_line_cm-1": 393, "its_intensity_km_per_mol": 607, "total_intensity_km_per_mol": 4498, "highest_polar_longitudinal_frequency_cm-1": 469, "lines": [{"frequency_cm-1": 41, "symmetry": "Ag", "relative_intensity": null, "raman_active": true, "kinetic_energy": "Cs 82%"}, {"frequency_cm-1": 42, "symmetry": "Au (∥ b)", "relative_intensity": 0, "raman_active": false, "kinetic_energy": "Cs 97%"}, {"frequency_cm-1": 45, "symmetry": "Bu (⊥ b)", "relative_intensity": 2, "raman_active": false, "kinetic_energy": "Cs 87%"}, {"frequency_cm-1": 46, "symmetry": "Au (∥ b)", "relative_intensity": 0, "raman_active": false, "kinetic_energy": "Cs 96%"}, {"frequency_cm-1": 47, "symmetry": "Bg", "relative_intensity": null, "raman_active": true, "kinetic_energy": "Cs 92%"}, {"frequency_cm-1": 48, "symmetry": "Ag", "relative_intensity": null, "raman_active": true, "kinetic_energy": "Cs 82%"}, {"frequency_cm-1": 49, "symmetry": "Bu (⊥ b)", "relative_intensity": 0, "raman_active": false, "kinetic_energy": "Cs 99%"}, {"frequency_cm-1": 51, "symmetry": "Ag", "relative_intensity": null, "raman_active": true, "kinetic_energy": "Cs 79%"}, {"frequency_cm-1": 52, "symmetry": "Au (∥ b)", "relative_intensity": 0, "raman_active": false, "kinetic_energy": "Cs 88%"}, {"frequency_cm-1": 52, "symmetry": "Bu (⊥ b)", "relative_intensity": 1, "raman_active": false, "kinetic_energy": "Cs 91%"}, {"frequency_cm-1": 53, "symmetry": "Bg", "relative_intensity": null, "raman_active": true, "kinetic_energy": "Cs 94%"}, {"frequency_cm-1": 55, "symmetry": "Ag", "relative_intensity": null, "raman_active": true, "kinetic_energy": "Cs 76%"}, {"frequency_cm-1": 57, "symmetry": "Au (∥ b)", "relative_intensity": 0, "raman_active": false, "kinetic_energy": "Cs 96%"}, {"frequency_cm-1": 58, "symmetry": "Bu (⊥ b)", "relative_intensity": 0, "raman_active": false, "kinetic_energy": "Cs 93%"}, {"frequency_cm-1": 60, "symmetry": "Au (∥ b)", "relative_intensity": 0, "raman_active": false, "kinetic_energy": "Cs 93%"}, {"frequency_cm-1": 60, "symmetry": "Ag", "relative_intensity": null, "raman_active": true, "kinetic_energy": "Cs 96%"}, {"frequency_cm-1": 61, "symmetry": "Bg", "relative_intensity": null, "raman_active": true, "kinetic_energy": "Cs 93%"}, {"frequency_cm-1": 62, "symmetry": "Au (∥ b)", "relative_intensity": 1, "raman_active": false, "kinetic_energy": "Cs 87%"}, {"frequency_cm-1": 63, "symmetry": "Bu (⊥ b)", "relative_intensity": 1, "raman_active": false, "kinetic_energy": "Cs 95%"}, {"frequency_cm-1": 65, "symmetry": "Bg", "relative_intensity": null, "raman_active": true, "kinetic_energy": "Cs 96%"}, {"frequency_cm-1": 67, "symmetry": "Bg", "relative_intensity": null, "raman_active": true, "kinetic_energy": "Cs 90%"}, {"frequency_cm-1": 67, "symmetry": "Au (∥ b)", "relative_intensity": 0, "raman_active": false, "kinetic_energy": "Cs 87%"}, {"frequency_cm-1": 69, "symmetry": "Bu (⊥ b)", "relative_intensity": 0, "raman_active": false, "kinetic_energy": "Cs 96%"}, {"frequency_cm-1": 69, "symmetry": "Ag", "relative_intensity": null, "raman_active": true, "kinetic_energy": "Cs 84%"}, {"frequency_cm-1": 70, "symmetry": "Ag", "relative_intensity": null, "raman_active": true, "kinetic_energy": "Cs 90%"}, {"frequency_cm-1": 72, "symmetry": "Au (∥ b)", "relative_intensity": 2, "raman_active": false, "kinetic_energy": "Cs 86%"}, {"frequency_cm-1": 72, "symmetry": "Bu (⊥ b)", "relative_intensity": 2, "raman_active": false, "kinetic_energy": "Cs 90%"}, {"frequency_cm-1": 73, "symmetry": "Bg", "relative_intensity": null, "raman_active": true, "kinetic_energy": "Cs 89%"}, {"frequency_cm-1": 74, "symmetry": "Au (∥ b)", "relative_intensity": 0, "raman_active": false, "kinetic_energy": "Cs 83%"}, {"frequency_cm-1": 76, "symmetry": "Au (∥ b)", "relative_intensity": 1, "raman_active": false, "kinetic_energy": "Cs 98%"}, {"frequency_cm-1": 76, "symmetry": "Ag", "relative_intensity": null, "raman_active": true, "kinetic_energy": "Cs 93%"}, {"frequency_cm-1": 76, "symmetry": "Bu (⊥ b)", "relative_intensity": 0, "raman_active": false, "kinetic_energy": "Cs 87%"}, {"frequency_cm-1": 76, "symmetry": "Bg", "relative_intensity": null, "raman_active": true, "kinetic_energy": "Cs 96%"}, {"frequency_cm-1": 81, "symmetry": "Bu (⊥ b)", "relative_intensity": 0, "raman_active": false, "kinetic_energy": "Cs 86%"}, {"frequency_cm-1": 82, "symmetry": "Bg", "relative_intensity": null, "raman_active": true, "kinetic_energy": "Cs 94%"}, {"frequency_cm-1": 83, "symmetry": "Ag", "relative_intensity": null, "raman_active": true, "kinetic_energy": "Cs 95%"}, {"frequency_cm-1": 88, "symmetry": "Bu (⊥ b)", "relative_intensity": 0, "raman_active": false, "kinetic_energy": "Cs 92%"}, {"frequency_cm-1": 89, "symmetry": "Bg", "relative_intensity": null, "raman_active": true, "kinetic_energy": "Cs 86%"}, {"frequency_cm-1": 90, "symmetry": "Au (∥ b)", "relative_intensity": 0, "raman_active": false, "kinetic_energy": "Cs 90%"}, {"frequency_cm-1": 95, "symmetry": "Bu (⊥ b)", "relative_intensity": 14, "raman_active": false, "kinetic_energy": "F 40%, Cs 34%, Ni 26%"}, {"frequency_cm-1": 98, "symmetry": "Bu (⊥ b)", "relative_intensity": 7, "raman_active": false, "kinetic_energy": "F 43%, Cs 30%, Ni 27%"}, {"frequency_cm-1": 100, "symmetry": "Au (∥ b)", "relative_intensity": 24, "raman_active": false, "kinetic_energy": "Cs 41%, F 35%, Ni 24%"}, {"frequency_cm-1": 102, "symmetry": "Ag", "relative_intensity": null, "raman_active": true, "kinetic_energy": "Cs 41%, Ni 29%, F 29%"}, {"frequency_cm-1": 105, "symmetry": "Bu (⊥ b)", "relative_intensity": 24, "raman_active": false, "kinetic_energy": "F 56%, Cs 28%, Ni 16%"}, {"frequency_cm-1": 105, "symmetry": "Au (∥ b)", "relative_intensity": 2, "raman_active": false, "kinetic_energy": "F 59%, Ni 23%, Cs 18%"}, {"frequency_cm-1": 106, "symmetry": "Bg", "relative_intensity": null, "raman_active": true, "kinetic_energy": "F 48%, Ni 36%, Cs 15%"}, {"frequency_cm-1": 107, "symmetry": "Ag", "relative_intensity": null, "raman_active": true, "kinetic_energy": "F 44%, Cs 34%, Ni 22%"}, {"frequency_cm-1": 108, "symmetry": "Au (∥ b)", "relative_intensity": 0, "raman_active": false, "kinetic_energy": "F 41%, Cs 33%, Ni 26%"}, {"frequency_cm-1": 110, "symmetry": "Bu (⊥ b)", "relative_intensity": 12, "raman_active": false, "kinetic_energy": "F 55%, Cs 27%, Ni 18%"}, {"frequency_cm-1": 113, "symmetry": "Ag", "relative_intensity": null, "raman_active": true, "kinetic_energy": "F 56%, Ni 27%, Cs 16%"}, {"frequency_cm-1": 113, "symmetry": "Bg", "relative_intensity": null, "raman_active": true, "kinetic_energy": "F 64%, Ni 18%, Cs 18%"}, {"frequency_cm-1": 114, "symmetry": "Au (∥ b)", "relative_intensity": 11, "raman_active": false, "kinetic_energy": "F 54%, Ni 28%, Cs 18%"}, {"frequency_cm-1": 116, "symmetry": "Bu (⊥ b)", "relative_intensity": 8, "raman_active": false, "kinetic_energy": "F 55%, Ni 29%, Cs 17%"}, {"frequency_cm-1": 120, "symmetry": "Bg", "relative_intensity": null, "raman_active": true, "kinetic_energy": "F 64%, Ni 29%"}, {"frequency_cm-1": 123, "symmetry": "Ag", "relative_intensity": null, "raman_active": true, "kinetic_energy": "F 80%"}, {"frequency_cm-1": 127, "symmetry": "Au (∥ b)", "relative_intensity": 0, "raman_active": false, "kinetic_energy": "F 87%"}, {"frequency_cm-1": 128, "symmetry": "Bg", "relative_intensity": null, "raman_active": true, "kinetic_energy": "F 52%, Ni 36%"}, {"frequency_cm-1": 135, "symmetry": "Bu (⊥ b)", "relative_intensity": 1, "raman_active": false, "kinetic_energy": "F 74%, Ni 21%"}, {"frequency_cm-1": 136, "symmetry": "Ag", "relative_intensity": null, "raman_active": true, "kinetic_energy": "F 69%, Ni 26%"}, {"frequency_cm-1": 137, "symmetry": "Au (∥ b)", "relative_intensity": 0, "raman_active": false, "kinetic_energy": "F 68%, Ni 26%"}, {"frequency_cm-1": 141, "symmetry": "Bg", "relative_intensity": null, "raman_active": true, "kinetic_energy": "F 67%, Ni 29%"}, {"frequency_cm-1": 155, "symmetry": "Bu (⊥ b)", "relative_intensity": 9, "raman_active": false, "kinetic_energy": "F 95%"}, {"frequency_cm-1": 155, "symmetry": "Ag", "relative_intensity": null, "raman_active": true, "kinetic_energy": "F 73%, Ni 24%"}, {"frequency_cm-1": 156, "symmetry": "Au (∥ b)", "relative_intensity": 2, "raman_active": false, "kinetic_energy": "F 97%"}, {"frequency_cm-1": 157, "symmetry": "Ag", "relative_intensity": null, "raman_active": true, "kinetic_energy": "F 89%"}, {"frequency_cm-1": 157, "symmetry": "Bu (⊥ b)", "relative_intensity": 2, "raman_active": false, "kinetic_energy": "F 84%"}, {"frequency_cm-1": 159, "symmetry": "Au (∥ b)", "relative_intensity": 4, "raman_active": false, "kinetic_energy": "F 70%, Ni 26%"}, {"frequency_cm-1": 159, "symmetry": "Bg", "relative_intensity": null, "raman_active": true, "kinetic_energy": "F 59%, Ni 39%"}, {"frequency_cm-1": 170, "symmetry": "Ag", "relative_intensity": null, "raman_active": true, "kinetic_energy": "F 92%"}, {"frequency_cm-1": 173, "symmetry": "Bg", "relative_intensity": null, "raman_active": true, "kinetic_energy": "F 88%"}, {"frequency_cm-1": 178, "symmetry": "Au (∥ b)", "relative_intensity": 0, "raman_active": false, "kinetic_energy": "F 96%"}, {"frequency_cm-1": 179, "symmetry": "Bu (⊥ b)", "relative_intensity": 0, "raman_active": false, "kinetic_energy": "F 91%"}, {"frequency_cm-1": 182, "symmetry": "Bg", "relative_intensity": null, "raman_active": true, "kinetic_energy": "F 83%, Ni 15%"}, {"frequency_cm-1": 185, "symmetry": "Bg", "relative_intensity": null, "raman_active": true, "kinetic_energy": "F 95%"}, {"frequency_cm-1": 187, "symmetry": "Bu (⊥ b)", "relative_intensity": 1, "raman_active": false, "kinetic_energy": "F 69%, Ni 28%"}, {"frequency_cm-1": 188, "symmetry": "Au (∥ b)", "relative_intensity": 0, "raman_active": false, "kinetic_energy": "F 57%, Ni 40%"}, {"frequency_cm-1": 189, "symmetry": "Ag", "relative_intensity": null, "raman_active": true, "kinetic_energy": "F 89%"}, {"frequency_cm-1": 189, "symmetry": "Ag", "relative_intensity": null, "raman_active": true, "kinetic_energy": "F 73%, Ni 24%"}, {"frequency_cm-1": 190, "symmetry": "Bu (⊥ b)", "relative_intensity": 0, "raman_active": false, "kinetic_energy": "F 99%"}, {"frequency_cm-1": 191, "symmetry": "Bg", "relative_intensity": null, "raman_active": true, "kinetic_energy": "F 84%, Ni 16%"}, {"frequency_cm-1": 193, "symmetry": "Bu (⊥ b)", "relative_intensity": 0, "raman_active": false, "kinetic_energy": "F 70%, Ni 30%"}, {"frequency_cm-1": 193, "symmetry": "Au (∥ b)", "relative_intensity": 0, "raman_active": false, "kinetic_energy": "F 84%, Ni 15%"}, {"frequency_cm-1": 195, "symmetry": "Au (∥ b)", "relative_intensity": 0, "raman_active": false, "kinetic_energy": "F 88%"}, {"frequency_cm-1": 198, "symmetry": "Bg", "relative_intensity": null, "raman_active": true, "kinetic_energy": "F 70%, Ni 29%"}, {"frequency_cm-1": 200, "symmetry": "Ag", "relative_intensity": null, "raman_active": true, "kinetic_energy": "F 90%"}, {"frequency_cm-1": 201, "symmetry": "Bu (⊥ b)", "relative_intensity": 4, "raman_active": false, "kinetic_energy": "F 93%"}, {"frequency_cm-1": 203, "symmetry": "Au (∥ b)", "relative_intensity": 0, "raman_active": false, "kinetic_energy": "F 88%"}, {"frequency_cm-1": 204, "symmetry": "Bg", "relative_intensity": null, "raman_active": true, "kinetic_energy": "F 71%, Ni 28%"}, {"frequency_cm-1": 206, "symmetry": "Au (∥ b)", "relative_intensity": 4, "raman_active": false, "kinetic_energy": "F 80%, Ni 19%"}, {"frequency_cm-1": 207, "symmetry": "Au (∥ b)", "relative_intensity": 1, "raman_active": false, "kinetic_energy": "F 64%, Ni 36%"}, {"frequency_cm-1": 210, "symmetry": "Bu (⊥ b)", "relative_intensity": 2, "raman_active": false, "kinetic_energy": "F 87%"}, {"frequency_cm-1": 212, "symmetry": "Ag", "relative_intensity": null, "raman_active": true, "kinetic_energy": "F 73%, Ni 26%"}, {"frequency_cm-1": 216, "symmetry": "Bg", "relative_intensity": null, "raman_active": true, "kinetic_energy": "F 75%, Ni 25%"}, {"frequency_cm-1": 217, "symmetry": "Ag", "relative_intensity": null, "raman_active": true, "kinetic_energy": "F 60%, Ni 39%"}, {"frequency_cm-1": 222, "symmetry": "Bu (⊥ b)", "relative_intensity": 11, "raman_active": false, "kinetic_energy": "F 64%, Ni 35%"}, {"frequency_cm-1": 228, "symmetry": "Au (∥ b)", "relative_intensity": 4, "raman_active": false, "kinetic_energy": "F 88%"}, {"frequency_cm-1": 230, "symmetry": "Bg", "relative_intensity": null, "raman_active": true, "kinetic_energy": "F 71%, Ni 28%"}, {"frequency_cm-1": 233, "symmetry": "Bu (⊥ b)", "relative_intensity": 63, "raman_active": false, "kinetic_energy": "F 83%, Ni 16%"}, {"frequency_cm-1": 233, "symmetry": "Ag", "relative_intensity": null, "raman_active": true, "kinetic_energy": "F 81%, Ni 18%"}, {"frequency_cm-1": 248, "symmetry": "Ag", "relative_intensity": null, "raman_active": true, "kinetic_energy": "F 98%", "motion": "stretches Ni–F"}, {"frequency_cm-1": 248, "symmetry": "Bg", "relative_intensity": null, "raman_active": true, "kinetic_energy": "F 95%"}, {"frequency_cm-1": 249, "symmetry": "Au (∥ b)", "relative_intensity": 0, "raman_active": false, "kinetic_energy": "F 99%", "motion": "stretches Ni–F"}, {"frequency_cm-1": 252, "symmetry": "Bg", "relative_intensity": null, "raman_active": true, "kinetic_energy": "F 98%", "motion": "stretches Ni–F"}, {"frequency_cm-1": 252, "symmetry": "Bu (⊥ b)", "relative_intensity": 2, "raman_active": false, "kinetic_energy": "F 80%, Ni 20%"}, {"frequency_cm-1": 255, "symmetry": "Bu (⊥ b)", "relative_intensity": 0, "raman_active": false, "kinetic_energy": "F 71%, Ni 29%"}, {"frequency_cm-1": 258, "symmetry": "Bg", "relative_intensity": null, "raman_active": true, "kinetic_energy": "F 77%, Ni 23%"}, {"frequency_cm-1": 258, "symmetry": "Au (∥ b)", "relative_intensity": 22, "raman_active": false, "kinetic_energy": "F 90%"}, {"frequency_cm-1": 260, "symmetry": "Bu (⊥ b)", "relative_intensity": 1, "raman_active": false, "kinetic_energy": "F 97%"}, {"frequency_cm-1": 262, "symmetry": "Ag", "relative_intensity": null, "raman_active": true, "kinetic_energy": "Ni 69%, F 31%"}, {"frequency_cm-1": 264, "symmetry": "Ag", "relative_intensity": null, "raman_active": true, "kinetic_energy": "F 79%, Ni 20%"}, {"frequency_cm-1": 266, "symmetry": "Au (∥ b)", "relative_intensity": 12, "raman_active": false, "kinetic_energy": "F 91%"}, {"frequency_cm-1": 267, "symmetry": "Ag", "relative_intensity": null, "raman_active": true, "kinetic_energy": "F 97%"}, {"frequency_cm-1": 272, "symmetry": "Bu (⊥ b)", "relative_intensity": 29, "raman_active": false, "kinetic_energy": "F 84%, Ni 16%"}, {"frequency_cm-1": 277, "symmetry": "Au (∥ b)", "relative_intensity": 0, "raman_active": false, "kinetic_energy": "F 76%, Ni 23%"}, {"frequency_cm-1": 278, "symmetry": "Ag", "relative_intensity": null, "raman_active": true, "kinetic_energy": "F 92%"}, {"frequency_cm-1": 281, "symmetry": "Au (∥ b)", "relative_intensity": 1, "raman_active": false, "kinetic_energy": "F 94%"}, {"frequency_cm-1": 281, "symmetry": "Bg", "relative_intensity": null, "raman_active": true, "kinetic_energy": "F 83%, Ni 16%"}, {"frequency_cm-1": 282, "symmetry": "Bu (⊥ b)", "relative_intensity": 7, "raman_active": false, "kinetic_energy": "F 84%, Ni 15%"}, {"frequency_cm-1": 284, "symmetry": "Bg", "relative_intensity": null, "raman_active": true, "kinetic_energy": "F 94%"}, {"frequency_cm-1": 299, "symmetry": "Au (∥ b)", "relative_intensity": 16, "raman_active": false, "kinetic_energy": "F 90%", "motion": "stretches Ni–F"}, {"frequency_cm-1": 300, "symmetry": "Bu (⊥ b)", "relative_intensity": 50, "raman_active": false, "kinetic_energy": "F 84%, Ni 16%", "motion": "stretches Ni–F"}, {"frequency_cm-1": 307, "symmetry": "Ag", "relative_intensity": null, "raman_active": true, "kinetic_energy": "F 88%", "motion": "stretches Ni–F"}, {"frequency_cm-1": 312, "symmetry": "Bu (⊥ b)", "relative_intensity": 26, "raman_active": false, "kinetic_energy": "F 88%", "motion": "stretches Ni–F"}, {"frequency_cm-1": 313, "symmetry": "Ag", "relative_intensity": null, "raman_active": true, "kinetic_energy": "F 69%, Ni 31%", "motion": "stretches Ni–F"}, {"frequency_cm-1": 318, "symmetry": "Bu (⊥ b)", "relative_intensity": 55, "raman_active": false, "kinetic_energy": "F 78%, Ni 22%", "motion": "stretches Ni–F"}, {"frequency_cm-1": 319, "symmetry": "Au (∥ b)", "relative_intensity": 0, "raman_active": false, "kinetic_energy": "F 70%, Ni 29%", "motion": "stretches Ni–F"}, {"frequency_cm-1": 322, "symmetry": "Ag", "relative_intensity": null, "raman_active": true, "kinetic_energy": "F 82%, Ni 18%", "motion": "stretches Ni–F"}, {"frequency_cm-1": 324, "symmetry": "Bg", "relative_intensity": null, "raman_active": true, "kinetic_energy": "F 80%, Ni 20%", "motion": "stretches Ni–F"}, {"frequency_cm-1": 333, "symmetry": "Au (∥ b)", "relative_intensity": 7, "raman_active": false, "kinetic_energy": "F 77%, Ni 23%", "motion": "stretches Ni–F"}, {"frequency_cm-1": 333, "symmetry": "Bg", "relative_intensity": null, "raman_active": true, "kinetic_energy": "F 75%, Ni 25%", "motion": "stretches Ni–F"}, {"frequency_cm-1": 362, "symmetry": "Bu (⊥ b)", "relative_intensity": 7, "raman_active": false, "kinetic_energy": "F 88%", "motion": "stretches Ni–F"}, {"frequency_cm-1": 363, "symmetry": "Bg", "relative_intensity": null, "raman_active": true, "kinetic_energy": "F 68%, Ni 31%", "motion": "stretches Ni–F"}, {"frequency_cm-1": 365, "symmetry": "Bg", "relative_intensity": null, "raman_active": true, "kinetic_energy": "F 87%", "motion": "stretches Ni–F"}, {"frequency_cm-1": 373, "symmetry": "Au (∥ b)", "relative_intensity": 6, "raman_active": false, "kinetic_energy": "F 84%, Ni 16%", "motion": "stretches Ni–F"}, {"frequency_cm-1": 379, "symmetry": "Au (∥ b)", "relative_intensity": 23, "raman_active": false, "kinetic_energy": "F 76%, Ni 24%", "motion": "stretches Ni–F"}, {"frequency_cm-1": 383, "symmetry": "Bu (⊥ b)", "relative_intensity": 25, "raman_active": false, "kinetic_energy": "F 76%, Ni 24%", "motion": "stretches Ni–F"}, {"frequency_cm-1": 386, "symmetry": "Ag", "relative_intensity": null, "raman_active": true, "kinetic_energy": "F 68%, Ni 32%", "motion": "stretches Ni–F"}, {"frequency_cm-1": 386, "symmetry": "Au (∥ b)", "relative_intensity": 81, "raman_active": false, "kinetic_energy": "F 67%, Ni 33%", "motion": "stretches Ni–F"}, {"frequency_cm-1": 388, "symmetry": "Ag", "relative_intensity": null, "raman_active": true, "kinetic_energy": "F 78%, Ni 22%", "motion": "stretches Ni–F"}, {"frequency_cm-1": 393, "symmetry": "Bu (⊥ b)", "relative_intensity": 100, "raman_active": false, "kinetic_energy": "F 67%, Ni 33%", "motion": "stretches Ni–F"}, {"frequency_cm-1": 393, "symmetry": "Bg", "relative_intensity": null, "raman_active": true, "kinetic_energy": "F 75%, Ni 25%", "motion": "stretches Ni–F"}, {"frequency_cm-1": 395, "symmetry": "Ag", "relative_intensity": null, "raman_active": true, "kinetic_energy": "F 72%, Ni 28%", "motion": "stretches Ni–F"}, {"frequency_cm-1": 400, "symmetry": "Au (∥ b)", "relative_intensity": 6, "raman_active": false, "kinetic_energy": "F 73%, Ni 27%", "motion": "stretches Ni–F"}, {"frequency_cm-1": 403, "symmetry": "Bg", "relative_intensity": null, "raman_active": true, "kinetic_energy": "F 70%, Ni 30%", "motion": "stretches Ni–F"}, {"frequency_cm-1": 412, "symmetry": "Bu (⊥ b)", "relative_intensity": 13, "raman_active": false, "kinetic_energy": "F 68%, Ni 32%", "motion": "stretches Ni–F"}, {"frequency_cm-1": 423, "symmetry": "Au (∥ b)", "relative_intensity": 0, "raman_active": false, "kinetic_energy": "F 89%", "motion": "stretches Ni–F"}, {"frequency_cm-1": 425, "symmetry": "Bg", "relative_intensity": null, "raman_active": true, "kinetic_energy": "F 76%, Ni 24%", "motion": "stretches Ni–F"}, {"frequency_cm-1": 433, "symmetry": "Ag", "relative_intensity": null, "raman_active": true, "kinetic_energy": "F 82%, Ni 18%", "motion": "stretches Ni–F"}, {"frequency_cm-1": 436, "symmetry": "Ag", "relative_intensity": null, "raman_active": true, "kinetic_energy": "F 95%", "motion": "stretches Ni–F"}, {"frequency_cm-1": 436, "symmetry": "Bu (⊥ b)", "relative_intensity": 16, "raman_active": false, "kinetic_energy": "F 91%", "motion": "stretches Ni–F"}, {"frequency_cm-1": 451, "symmetry": "Bu (⊥ b)", "relative_intensity": 10, "raman_active": false, "kinetic_energy": "F 93%", "motion": "stretches Ni–F"}, {"frequency_cm-1": 460, "symmetry": "Bg", "relative_intensity": null, "raman_active": true, "kinetic_energy": "F 88%", "motion": "stretches Ni–F"}, {"frequency_cm-1": 469, "symmetry": "Au (∥ b)", "relative_intensity": 0, "raman_active": false, "kinetic_energy": "F 89%", "motion": "stretches Ni–F"}]}, "ground_state": {"method": "r²SCAN+U", "program": "dft", "energy_above_hull_meV_per_atom": 0, "magnetic_order": "antiferromagnetic"}, "notes_on_the_results": {"notes": ["The second strongest line, at 386 cm⁻¹, is 81% as strong as the strongest, so a small error could make them change places.", "The Born charges, as means over directions and each element's atoms, are 1.36 for Cs, 2.05 for Ni and −1.18 for F. A line's dipole needn't follow from the mean Born charges, since their principal values run from 1.03 to 1.63 for Cs and from −1.76 to −0.85 for F."]}, "run_times": {"this_property": ["r²SCAN+U finite-difference Γ-point phonons with their ground state (52 atoms, 12 k-points, spin-polarised): 46 min on 16 vCPUs (AMD EPYC).", "r²SCAN+U single point with Berry-phase polarisation, 79 runs (52 atoms, 18 k-points, spin-polarised): 28 to 68 s each on 16 vCPUs (AMD EPYC), summing to 51 min.", "HSE06 single point (52 atoms, 4 k-points, spin-polarised): 84 s on 16 vCPUs (AMD EPYC).", "HSE06 DFPT permittivity and Born charges with their ground state (52 atoms, 4 k-points, further k-points of its own for the field's response, spin-polarised): 9.8 min on 32 vCPUs (AMD EPYC).", "Together these used 31 vCPU-hours."]}}